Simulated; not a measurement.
{"material": "Nb₃Ir on c-BN(001)", "family": "contacts to nitride semiconductors", "design": {"semiconductor": "c-BN", "face": "(001)", "contact": "Nb3Ir"}, "name": "Nb₃Ir on c-BN(001)", "semiconductor": "c-BN", "semiconductor_face": "(001)", "contact": "Nb3Ir", "contact_structure": "relaxed from COD 4124664", "contact_space_group": "Pm-3n", "spin": "none, so any magnetic order is left out", "terminating_element": null, "segregated_element": null, "method": "Periodic cells of alternating semiconductor and contact, each with two interfaces and its own orientation of the contact, which takes the strain. The learned potential PET-MAD chose each cell's endings and arrangement. Our DFT code then relaxed all but the semiconductor's middle in r²SCAN (PAW, 480 eV). A barrier joins r²SCAN's Fermi level to the bulk's HSE06 band edges through the electrostatic potential in that middle, with spin–orbit coupling in the valence edge. It and the interface energy are means of the cell's two interfaces. The interface energy is against the bulk semiconductor and the strained contact, whose strain energy is the learned potential's, at the chemical potentials given, which are in the middle of any range that is left free, and against the pure element for any added atoms. That with no reservoir has each cell at the potentials that favour it least, of those that the two crystals allow. A relaxation has settled once its forces are under 0.12 eV/Å and the next step promises under 0.03 eV, or once they are under 0.35 eV/Å and two steps have gained under 0.03 eV.", "check_against_measurements": {"summary": "This method failed its comparison with measurements on such contacts. Against published electron barriers of 13 contacts on GaN and AlN, it was 1.16 eV off (root mean square), though studies of n-type and p-type layers differ by more than that among themselves. Within one study, the difference between two contacts was 1.00 eV off, which is worse than the 0.42 eV of predicting none. AlGaN₂, BN, most compounds and interface energies are unchecked. That comparison came before the search was made to favour stoichiometric faces, and a rerun of most of its cases was still worse than predicting none. The calculated gaps of GaN and AlN are 3.15 and 5.61 eV, against a measured 3.43 (Liu et al., MRS Proceedings) and 6.02 (Physical Review B 82, 075208, 2010). So these values are this method's, and aren't known to be a real contact's.", "properties": {}}, "notes": ["with one cell, the barrier is that of the arrangement found, and another search could give a different one", "every interface is clean and at 0 K; the search lets the outer 3 to 4 Å of each crystal mix, which for a reactive metal can take up most or all of the contact, as that may be only 11 Å thick", "the search is short and can miss the lowest arrangement, and the barriers have no image lowering or band bending", "the k-mesh is shifted to leave out the zone's centre, so states at a band's very edge aren't sampled; a negative barrier means that the Fermi level lies in the band, and its size is rough", "VASP supplied the band edges' small steps from the k-mesh to the true extrema, and the spin–orbit shift", "in choosing the cells, any more or less N than a stoichiometric face has was priced at whichever end of the semiconductor's range of chemical potentials favours it least"], "electron_barrier_eV": 3.44, "hole_barrier_eV": 2.35, "hse06_band_gap_eV": 5.78, "interface_energy_J_per_m2": 3.26, "interface_energy_with_no_reservoir_J_per_m2": 3.36, "values_are": "means over the cells", "cells_without_a_result": 0, "barrier_standard_error_eV": 0.27, "barrier_standard_error_is": "from the 0.27 eV by which such a contact's cells usually scatter", "chemical_potentials_against_the_elements_eV": {"B": -1.32, "N": -1.32, "Nb": -0.33, "Ir": -0.98}, "cells": [{"contact_face": "(100)", "contact_strains_percent": [-0.8, -0.8], "area_angstrom2": 26.1, "formula": "B36Ir6N36Nb19", "electron_barrier_eV": 3.44, "hole_barrier_eV": 2.35, "interface_energy_J_per_m2": 3.26, "k_mesh": [6, 6, 1], "largest_force_eV_per_angstrom": 0.216, "relaxation_settled": true, "thickest_mixed_layer_angstrom": 0.0, "contact_atoms": 25, "contact_atoms_over_3.6_angstrom_from_the_semiconductors": 17, "structure_from_the_learned_potential": {"lattice_angstrom": [[5.11, 0.0, 0.0], [0.0, 5.11, 0.0], [0.003, 0.002, 32.523]], "species": ["Nb", "Ir", "Nb", "Nb", "Nb", "B", "B", "N", "N", "N", "N", "B", "B", "B", "B", "N", "N", "N", "N", "B", "B", "B", "B", "N", "N", "N", "N", "B", "B", "B", "B", "N", "N", "N", "N", "B", "B", "B", "B", "N", "N", "N", "N", "B", "B", "B", "B", "N", "N", "N", "N", "B", "B", "B", "B", "N", "N", "N", "N", "B", "B", "B", "B", "N", "N", "N", "N", "B", "B", "B", "B", "N", "N", "N", "N", "B", "B", "Nb", "Nb", "Nb", "Ir", "Nb", "Ir", "Nb", "Nb", "Nb", "Ir", "Nb", "Nb", "Nb", "Ir", "Nb", "Nb", "Nb", "Ir", "Nb", "Nb"], "cartesian_positions_angstrom": [[1.273, 2.549, -10.18], [1.271, 5.108, -8.95], [3.828, 1.273, -8.862], [3.829, 3.849, -8.889], [1.275, 2.558, -7.534], [2.473, -0.002, -7.156], [0.077, -0.003, -7.153], [0.007, 3.873, -6.318], [0.005, 1.237, -6.324], [2.545, 3.872, -6.319], [2.546, 1.237, -6.325], [3.832, 3.809, -5.447], [3.832, 1.301, -5.447], [1.277, 3.849, -5.383], [1.277, 1.263, -5.388], [3.834, 2.555, -4.524], [3.832, 5.111, -4.52], [1.279, 2.554, -4.504], [1.277, 5.111, -4.487], [2.563, 2.555, -3.607], [2.566, 0.001, -3.605], [5.106, 2.555, -3.607], [5.1, 0.001, -3.604], [2.555, 3.832, -2.71], [2.555, 1.278, -2.71], [5.11, 3.832, -2.71], [5.11, 1.278, -2.71], [3.832, 1.278, -1.807], [3.832, 3.832, -1.807], [1.278, 1.278, -1.807], [1.278, 3.832, -1.807], [3.832, 2.555, -0.903], [3.832, 5.11, -0.903], [1.278, 2.555, -0.903], [1.278, 5.11, -0.903], [0.0, 0.0, 0.0], [0.0, 2.555, 0.0], [2.555, 0.0, 0.0], [2.555, 2.555, 0.0], [0.0, 1.278, 0.903], [0.0, 3.832, 0.903], [2.555, 1.278, 0.903], [2.555, 3.832, 0.903], [1.278, 3.832, 1.807], [1.278, 1.278, 1.807], [3.832, 3.832, 1.807], [3.832, 1.278, 1.807], [1.278, 5.11, 2.71], [1.278, 2.555, 2.71], [3.832, 5.11, 2.71], [3.832, 2.555, 2.71], [2.556, 2.554, 3.609], [2.554, -0.0, 3.606], [0.0, 2.556, 3.609], [0.002, 0.001, 3.605], [2.553, 3.835, 4.511], [2.554, 1.272, 4.512], [0.0, 1.274, 4.512], [5.11, 3.838, 4.511], [3.833, 1.266, 5.407], [3.832, 3.844, 5.406], [1.278, 1.271, 5.41], [1.277, 3.84, 5.409], [3.831, 2.555, 6.286], [1.275, 2.556, 6.305], [3.831, 5.109, 6.323], [1.276, 5.11, 6.328], [5.094, 2.554, 7.187], [2.57, 2.554, 7.186], [0.024, 5.11, 7.253], [2.53, 5.109, 7.252], [5.067, 1.287, 8.127], [5.069, 3.823, 8.127], [2.595, 3.824, 8.126], [2.595, 1.285, 8.123], [3.83, 1.356, 8.957], [3.832, 3.755, 8.96], [1.28, 2.552, 9.337], [2.569, 5.105, 10.686], [5.102, 5.108, 10.681], [3.832, 2.549, 10.753], [1.275, 2.552, 11.991], [1.274, 5.103, 13.253], [3.832, 3.836, 13.28], [3.832, 1.275, 13.283], [1.278, 2.55, 14.56], [3.832, 2.55, 15.877], [2.553, 5.105, 15.869], [5.114, 5.105, 15.87], [1.277, 2.55, 17.168], [1.276, 5.104, 18.451], [3.832, 3.83, 18.463], [3.831, 1.281, 18.461], [1.278, 2.552, 19.775], [3.83, 2.548, 21.074], [2.56, 5.108, 21.054], [5.108, 5.108, 21.05]]}, "structure_relaxed_in_r2scan": {"lattice_angstrom": [[5.11, 0.0, 0.0], [0.0, 5.11, 0.0], [0.003, -0.003, 32.538]], "species": ["Nb", "Ir", "Nb", "Nb", "Nb", "B", "B", "N", "N", "N", "N", "B", "B", "B", "B", "N", "N", "N", "N", "B", "B", "B", "B", "N", "N", "N", "N", "B", "B", "B", "B", "N", "N", "N", "N", "B", "B", "B", "B", "N", "N", "N", "N", "B", "B", "B", "B", "N", "N", "N", "N", "B", "B", "B", "B", "N", "N", "N", "N", "B", "B", "B", "B", "N", "N", "N", "N", "B", "B", "B", "B", "N", "N", "N", "N", "B", "B", "Nb", "Nb", "Nb", "Ir", "Nb", "Ir", "Nb", "Nb", "Nb", "Ir", "Nb", "Nb", "Nb", "Ir", "Nb", "Nb", "Nb", "Ir", "Nb", "Nb"], "cartesian_positions_angstrom": [[1.273, 2.555, -10.159], [1.274, 5.115, -8.932], [3.829, 1.25, -8.931], [3.829, 3.864, -8.958], [1.275, 2.56, -7.548], [2.56, -0.004, -7.138], [-0.011, -0.004, -7.138], [-0.004, 3.868, -6.321], [-0.005, 1.242, -6.327], [2.556, 3.869, -6.32], [2.557, 1.24, -6.326], [3.832, 3.8, -5.444], [3.832, 1.303, -5.444], [1.276, 3.851, -5.395], [1.276, 1.261, -5.398], [3.83, 2.553, -4.525], [3.829, 5.106, -4.522], [1.275, 2.556, -4.517], [1.278, 5.111, -4.494], [2.558, 2.554, -3.613], [2.564, 0.0, -3.607], [5.104, 2.554, -3.614], [5.1, 0.001, -3.609], [2.555, 3.832, -2.71], [2.555, 1.278, -2.71], [5.11, 3.832, -2.71], [5.11, 1.278, -2.71], [3.832, 1.278, -1.807], [3.832, 3.832, -1.807], [1.278, 1.278, -1.807], [1.278, 3.832, -1.807], [3.832, 2.555, -0.903], [3.832, 5.11, -0.903], [1.278, 2.555, -0.903], [1.278, 5.11, -0.903], [0.0, 0.0, 0.0], [0.0, 2.555, 0.0], [2.555, 0.0, 0.0], [2.555, 2.555, 0.0], [0.0, 1.278, 0.903], [0.0, 3.832, 0.903], [2.555, 1.278, 0.903], [2.555, 3.832, 0.903], [1.278, 3.832, 1.807], [1.278, 1.278, 1.807], [3.832, 3.832, 1.807], [3.832, 1.278, 1.807], [1.278, 5.11, 2.71], [1.278, 2.555, 2.71], [3.832, 5.11, 2.71], [3.832, 2.555, 2.71], [2.554, 2.555, 3.61], [2.553, -0.004, 3.613], [0.0, 2.556, 3.61], [0.002, -0.003, 3.612], [2.554, 3.83, 4.518], [2.553, 1.276, 4.513], [0.002, 1.276, 4.512], [5.112, 3.832, 4.518], [3.833, 1.267, 5.412], [3.833, 3.844, 5.417], [1.278, 1.273, 5.417], [1.278, 3.835, 5.421], [3.832, 2.554, 6.296], [1.278, 2.553, 6.322], [3.833, 5.112, 6.325], [1.278, 5.11, 6.328], [5.09, 2.554, 7.203], [2.575, 2.553, 7.203], [0.027, 5.109, 7.252], [2.528, 5.108, 7.25], [5.071, 1.274, 8.133], [5.071, 3.834, 8.132], [2.594, 3.834, 8.129], [2.594, 1.272, 8.129], [3.831, 1.268, 8.946], [3.831, 3.838, 8.947], [1.28, 2.553, 9.353], [2.585, 5.107, 10.758], [5.081, 5.107, 10.747], [3.834, 2.552, 10.74], [1.277, 2.552, 11.965], [1.275, 5.106, 13.29], [3.832, 3.833, 13.305], [3.832, 1.27, 13.306], [1.277, 2.551, 14.577], [3.831, 2.551, 15.888], [2.552, 5.106, 15.886], [5.111, 5.106, 15.884], [1.275, 2.549, 17.173], [1.276, 5.105, 18.457], [3.831, 3.827, 18.458], [3.831, 1.276, 18.462], [1.276, 2.552, 19.768], [3.831, 2.548, 21.055], [2.558, 5.107, 21.04], [5.105, 5.107, 21.04]]}}], "notes_on_the_results": {"notes": ["the search could add or remove atoms at the chemical potentials given, as if from a reservoir, and the interface energy includes what that gained; had the two crystals been their only source, with pure elements left over, the same cells would give 3.36 J/m², or less if those elements reacted in turn"]}, "run_times": ["structure search with the learned potential PET-MAD (97 atoms): 613 s on 16 vCPUs (Intel Xeon).", "r²SCAN relaxation in our DFT code (97 atoms): 288 s on 16 vCPUs (Intel Xeon).", "r²SCAN single point in our DFT code (97 atoms): 296 s on 16 vCPUs (Intel Xeon)."]}